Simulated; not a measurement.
{"formula": "Rb2Nd2ZrSe6", "space_group": "C2/m", "property": "refractive index and optical absorption", "method": {"name": "r²SCAN+rVV10 by independent particles, moved to HSE06's gap, without excitons, local fields, phonons or spin–orbit coupling", "program": "our DFT code", "known_error": "We have no test with 4f electrons held in the core, and in our tests on 54 other crystals with direct gaps over 1.2 eV, it missed the refractive index measured below the gap by 3% on average."}, "notes": ["The 4f electrons of Nd are held in the core, so every transition from or to them is missing, and the real crystal can absorb light below these onsets.", "The onsets share the error of HSE06's gap. In our tests on six semiconductors with 4f electrons in the core, HSE06's gap was narrower than the measured one, mostly an edge of absorption, by 0.35 eV on average and by up to 0.6.", "Coordinates of k are in the reciprocal axes of the conventional cell.", "The remaining notes are on the crystal's structure and ground state.", "Nd is calculated as trivalent, with its 4f electrons held in the core, so their moment and levels are left out. Its PAW file is pslibrary's, regenerated with an added f projector that was set by agreement with VASP.", "The gap in r²SCAN+rVV10 is typically 20 to 30% too narrow, by our tests."], "values": {"refractive_index_at_long_wavelengths": 2.38, "electronic_permittivity": 5.66, "refractive_index_at_589_nm": 2.63, "refractive_index_at_589_nm_by_polarisation": {"perpendicular to the ab plane": 2.39, "along a": 2.73, "along b": 2.75}, "birefringence_at_long_wavelengths": 0.22, "birefringence_at_589_nm": 0.358, "abbe_number": null, "onset_of_direct_absorption_at_1_per_μm_eV": 2.88, "onset_above_band_gap_eV": 0.63, "onset_of_direct_absorption_at_10_per_μm_eV": 2.97, "direct_absorption_at_589_nm_per_μm": 0, "efficiency_of_an_ideal_solar_cell_0.5_μm_thick_by_direct_absorption_percent": 5.0}, "structure": {"cell": {"a": 7.24, "b": 12.417, "c": 8.411, "beta": 107.32}, "sites": [["Rb", "4g", 0, 0.1727, 0], ["Nd", "4h", 0, 0.3334, 0.5], ["Zr", "2c", 0, 0, 0.5], ["Se", "4i", 0.2405, 0, 0.305], ["Se", "8j", 0.2239, 0.1545, 0.6965]], "relaxed_in": "r²SCAN+rVV10", "starting_structure": "a calculated one from the Alexandria database"}, "ground_state": {"method": "r²SCAN+rVV10", "program": "our DFT code", "energy_above_hull_meV_per_atom": 21, "magnetic_order_without_4f_moments": "none"}, "notes_on_the_results": {"notes": ["Every transition is moved up by 0.52 eV, which makes the least direct gap 2.60 eV, as in HSE06. The band gap in HSE06 is 2.25 eV, and without phonons nothing is absorbed between the two.", "The transition across r²SCAN+rVV10's least direct gap, at the zone-boundary point k = (0, 1, 0), is forbidden or nearly so: its Kane energy 2|p|²/m is under 0.01 eV. The first transition at that point whose mean Kane energy is 1 eV or more lies 0.33 eV higher.", "The polarisations' onsets lie close together: their spread, from where one reaches 1 per μm to where all do, is 0.05 eV.", "Up to 10 eV, the mean ε₂, smoothed by 0.1 eV, has peaks of 10 at 3.2 eV, 4.6 at 4.4 eV and 7.8 at 6.2 eV.", "The mean index rises by 0.3047 from 656 to 486 nm, for an Abbe number of 5.4, which doesn't count, since the crystal absorbs at or near those wavelengths.", "Sunlight (AM1.5G) offers 9.7 mA/cm² above the band gap of 2.25 eV, of which a film 500 nm thick on a mirror, with no reflection at its front, absorbs 2.8 by direct transitions. With only the radiative loss of a perfect absorber with that gap, a film's efficiency would be 5.0%. With so indirect a gap a real film also absorbs with a phonon's help, as silicon does, and could be far more efficient."]}, "run_times": {"this_property": ["Our DFT code, HSE06 single point with band energies (11 atoms, 30 k-points, bands at 6 k-points): 4.8 min on 16 vCPUs (Intel Xeon).", "Our DFT code, r²SCAN+rVV10 single point with independent-particle optics (11 atoms, 48 k-points, 152 bands, k·p interpolation between the k-points): 3.8 min on 4 vCPUs (Intel Xeon).", "Our DFT code, r²SCAN+rVV10 single point with independent-particle optics (11 atoms, 48 k-points, 1 k-point for the optics, 37 empty bands): 64 s on 4 vCPUs (Intel Xeon).", "Together these used 96 vCPU-minutes."]}}